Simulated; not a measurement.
{"formula": "Pd3SbAs", "space_group": "C2/m", "property": "Mössbauer parameters", "of": {"nucleus": "121Sb"}, "method": {"name": "r²SCAN", "program": "dft", "known_error": "In our tests its isomer shifts missed 16 measured ones by 0.5 mm/s on average, and its quadrupole couplings missed 83 measured ones of various elements, three of them Sb's, by 10% in the median."}, "notes": ["The parameters are for atoms at rest. Velocities are for the γ ray of 37.13 keV. The coupling is eQVzz, for the ground level's tabulated quadrupole moment Q of −543 mb (Stone, IAEA, INDC(NDS)-0833, 2021).", "The isomer shift is against InSb, from the density at the nucleus by a straight line that is fitted to the measured shifts of 16 sites. In our tests that line put InSb itself at +0.47 mm/s, and not at zero. How well it ranks similar crystals hasn't been tested.", "Spin–orbit coupling is left out, which can move the gradients at and beside Sb. In our tests it moved some heavy elements' by next to nothing, and Bi's in Bi₂Se₃ by over half."], "caution": "The crystal's structure or ground state is in some doubt; see the notes after the results.", "structure": {"cell": {"a": 12.6, "b": 4.729, "c": 7.306, "beta": 123.86}, "sites": [["Pd", "4i", 0.1241, 0, 0.0289], ["Pd", "4i", 0.2162, 0, 0.7535], ["Pd", "4i", 0.3377, 0, 0.5162], ["Sb", "4i", 0.387, 0, 0.1943], ["As", "4i", 0.0954, 0, 0.3338]], "relaxed_in": "r²SCAN", "starting_structure": "a calculated one from the Alexandria database"}, "values": {"sites": {"Sb": {"isomer_shift_mm_per_s": -1.12, "quadrupole_coupling_mm_per_s": 3.16, "Vzz_1e21_V_per_m2": -7.21, "asymmetry": 0.64, "Vzz_axis": "at 17° to its shortest bond (to Pd)"}}}, "ground_state": {"method": "r²SCAN", "program": "dft", "energy_above_hull_meV_per_atom": 62, "magnetic_order": "none"}, "notes_on_the_results": {"notes": ["By Löwdin's projections, Sb's valence shell holds 1.69 s and 3.21 p electrons, of which the p orbital along the axis of Vzz holds 1.10 electrons, and the two across it 1.05 each on average. These counts move charge from anions to cations, so they compare only between sites with like neighbours, and to about 0.03 electron. In our tests an imbalance of under 0.2 electron followed the gradient poorly. In a few test crystals an s electron was worth about −19 mm/s of shift, and a p electron +1.", "The remaining notes are on the crystal's structure and ground state.", "The crystal's relaxation began in space group P-1 with 10 atoms in the primitive cell, and ended within 0.03 Å of the higher symmetry of space group C2/m.", "Started from a learned potential's guess instead, DFT relaxes the crystal into another form, with space group P-1 and 17.92 Å³ per atom, which is 17 meV per atom lower, and which the energy above the hull doesn't count."]}, "run_times": {"this_property": ["r²SCAN single point with electric field gradients, 2 runs (10 atoms): 34 s (1,210 k-points) and 56 s (2,448 k-points) on 16 vCPUs (AMD EPYC).", "r²SCAN single point (10 atoms, 576 k-points): 34 s on 16 vCPUs (Intel Xeon).", "Together these used 33 vCPU-minutes."]}}